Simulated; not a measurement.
{"material": "amorphous Si₀.₉Zn₀.₁O₁.₉ on 4H-SiC", "family": "amorphous insulators on GaN and silicon carbide", "design": {"channel": "4H-SiC", "host": "Si", "guest": "Zn", "share": 0.1, "nitrogen": 0}, "what": "one cell of amorphous Si₀.₉Zn₀.₁O₁.₉", "formula": "Zn4O76Si36", "method": "Quenched from the melt with the learned potential PET-MAD, which also gave the vibrations, and relaxed with its cell in r²SCAN (our DFT code). The gap with vibrations is from one snapshot, so its difference from the gap at rest is noisy. A gap is at Γ. It passes over one filled level for every 20 anions, and up to as many empty ones that are spread over fewer than ten atoms. The optical permittivity is from r²SCAN in VASP.", "check_against_measurements": {"summary": "Barriers for holes were compared with 18 photoemission values from three groups, mostly of simple oxides on GaN. A change of insulator within one group's values was 0.63 eV off, against 1.03 eV for predicting no change, but among the metal oxides alone it was hardly better than predicting no change. Barriers for electrons failed the same check (1.6 eV off, no better than no change), and oxynitrides, the interface's own dipole and the other properties are unchecked.", "properties": {"barrier for holes": {"bar": "missed, with an error in a change of 0.63 eV, where 0.5 was allowed and predicting no change gives 1.03", "least_change_taken_as_resolved": "0.65 eV"}}, "failed": {"barrier for electrons": "an error in a change of 1.63 eV, against a bar of 0.50 and 1.60 for predicting no change"}}, "known_limit": "Against 12 measured cases on GaN and SiC, ten of this method's conduction edges were within about 0.8 eV, as often high as low. MgO's was about 3 eV too low, and that of an oxide of Al and Ti 1.5 eV too high. So a change in the barrier for electrons between insulators was no better than predicting none.", "caveats": ["By our own rule, a cell is partly crystallised if its cations' strongest Bragg peak is over half a perfect crystal's. Glassy ones have 0.15 to 0.4 of it, and some lie between.", "The hybrid's gaps of these glasses can miss those of real films by about 2 eV either way. Silica's is 9.9 eV against a measured 8.9 (Afanas'ev and Stesmans, 2000), and MgO's barriers on GaN are 2.3 eV for holes and 0.1 for electrons, against a measured 1.2 and 2.8 (Supardan and colleagues, 2019)."], "quench_ps": 13.8, "partly_crystallised": false, "density_g_cm3": 2.364, "optical_permittivity_zz": 2.153, "gap_ev": {"r2scan": 5.031, "hse06": 6.274, "dielectric_dependent_pbe0": 9.294, "dielectric_dependent_pbe0_with_vibrations": 9.291}, "cations": {"Si": {"anions_around": 4.0, "median_bond_angstrom": 1.621}, "Zn": {"anions_around": 2.75, "median_bond_angstrom": 1.883}}, "largest_force_left_ev_angstrom": 0.047, "structure_from_learned_potential": {"lattice_angstrom": [[12.07, 0.0, 0.0], [0.0, 12.07, 0.0], [0.0, 0.0, 12.07]], "sites_fractional": [["O", 0.2757, 0.335, 0.1465], ["O", 0.2613, 0.2692, 0.9319], ["O", 0.5723, 0.5046, 0.9301], ["O", 0.0139, 0.7683, 0.2281], ["Si", 0.0575, 0.4699, 0.3751], ["O", 0.5285, 0.3011, 0.3562], ["O", 0.4377, 0.8347, 0.7359], ["Si", 0.9222, 0.0539, 0.3504], ["Si", 0.0776, 0.5437, 0.9765], ["Si", 0.5885, 0.8391, 0.4581], ["O", 0.0075, 0.9574, 0.8656], ["Si", 0.7121, 0.8546, 0.832], ["Si", 0.27, 0.9304, 0.2508], ["O", 0.3851, 0.6917, 0.8834], ["Si", 0.7301, 0.087, 0.9238], ["O", 0.8044, 0.5589, 0.2271], ["Si", 0.905, 0.2079, 0.7962], ["Si", 0.504, 0.5681, 0.2383], ["Si", 0.3056, 0.1477, 0.8956], ["Si", 0.6181, 0.7983, 0.2188], ["O", 0.7728, 0.4863, 0.8341], ["O", 0.2017, 0.0627, 0.9152], ["O", 0.8932, 0.355, 0.1583], ["O", 0.6398, 0.9567, 0.4997], ["Si", 0.9803, 0.5967, 0.574], ["Si", 0.8994, 0.4696, 0.7937], ["O", 0.5, 0.1689, 0.1773], ["O", 0.7517, 0.7833, 0.2296], ["O", 0.3761, 0.7541, 0.1145], ["O", 0.259, 0.2297, 0.3389], ["O", 0.1962, 0.7792, 0.7875], ["Si", 0.9583, 0.287, 0.2521], ["O", 0.9015, 0.1238, 0.6897], ["O", 0.1949, 0.6495, 0.1828], ["O", 0.9719, 0.8924, 0.0665], ["O", 0.1663, 0.9175, 0.1657], ["Si", 0.2575, 0.6705, 0.8475], ["Si", 0.4654, 0.8004, 0.8612], ["O", 0.6934, 0.4127, 0.4706], ["O", 0.3318, 0.9701, 0.6163], ["O", 0.636, 0.1137, 0.3405], ["O", 0.8226, 0.8403, 0.9125], ["O", 0.0505, 0.5064, 0.5027], ["O", 0.4258, 0.8901, 0.955], ["O", 0.2616, 0.145, 0.5389], ["Si", 0.0363, 0.8926, 0.1817], ["O", 0.703, 0.3676, 0.255], ["O", 0.8058, 0.9895, 0.3634], ["O", 0.0255, 0.5762, 0.3022], ["O", 0.7429, 0.6446, 0.9777], ["O", 0.5621, 0.5148, 0.345], ["O", 0.3733, 0.9616, 0.1687], ["Zn", 0.7916, 0.6813, 0.1139], ["Si", 0.9099, 0.9325, 0.9558], ["O", 0.5155, 0.3092, 0.0091], ["O", 0.936, 0.2771, 0.5481], ["Zn", 0.781, 0.6625, 0.3573], ["O", 0.1422, 0.052, 0.7084], ["O", 0.2889, 0.8076, 0.3043], ["O", 0.9191, 0.5343, 0.6765], ["O", 0.999, 0.9813, 0.2725], ["Si", 0.5216, 0.175, 0.3104], ["Si", 0.0631, 0.6481, 0.1977], ["O", 0.738, 0.4402, 0.049], ["Si", 0.2578, 0.3717, 0.0168], ["O", 0.9002, 0.1747, 0.2932], ["O", 0.0834, 0.2615, 0.2135], ["O", 0.0123, 0.6, 0.082], ["O", 0.0697, 0.6889, 0.616], ["O", 0.7862, 0.191, 0.8583], ["O", 0.767, 0.137, 0.5173], ["O", 0.4131, 0.1231, 0.9734], ["O", 0.1737, 0.4231, 0.3289], ["O", 0.6778, 0.7378, 0.4665], ["Si", 0.7848, 0.4351, 0.1733], ["Si", 0.6229, 0.3962, 0.3601], ["Si", 0.2657, 0.0785, 0.6581], ["Si", 0.4354, 0.8731, 0.0872], ["O", 0.3302, 0.1417, 0.7609], ["O", 0.1371, 0.4293, 0.0113], ["Si", 0.2009, 0.3129, 0.2552], ["Si", 0.092, 0.0579, 0.8355], ["O", 0.3821, 0.6079, 0.276], ["Si", 0.5147, 0.1805, 0.0433], ["O", 0.5777, 0.6715, 0.1986], ["Si", 0.7063, 0.5228, 0.9464], ["O", 0.9618, 0.3762, 0.3556], ["O", 0.4295, 0.1139, 0.3872], ["O", 0.1775, 0.6271, 0.9443], ["Si", 0.4885, 0.4396, 0.0124], ["Zn", 0.7763, 0.7342, 0.5936], ["O", 0.6856, 0.9889, 0.8426], ["Si", 0.31, 0.7047, 0.2206], ["O", 0.2788, 0.7632, 0.5862], ["O", 0.0182, 0.1693, 0.8583], ["O", 0.2426, 0.5964, 0.7321], ["O", 0.8358, 0.0386, 0.993], ["O", 0.5985, 0.7891, 0.8716], ["O", 0.9875, 0.5217, 0.8812], ["O", 0.5678, 0.8703, 0.1168], ["Si", 0.1905, 0.7079, 0.6699], ["O", 0.7443, 0.8183, 0.7105], ["O", 0.6313, 0.1268, 0.0046], ["O", 0.5018, 0.4805, 0.1391], ["Si", 0.7075, 0.0501, 0.4328], ["Si", 0.298, 0.1245, 0.4102], ["Si", 0.8974, 0.1516, 0.5593], ["O", 0.5601, 0.8504, 0.3274], ["O", 0.2456, 0.0141, 0.3519], ["O", 0.9188, 0.3391, 0.7743], ["Zn", 0.8268, 0.359, 0.4953], ["O", 0.8806, 0.6536, 0.502], ["O", 0.3577, 0.4557, 0.9819], ["O", 0.4745, 0.8217, 0.5245], ["O", 0.9702, 0.0723, 0.4756], ["Si", 0.3811, 0.8468, 0.616]]}, "structure_after_r2scan": {"lattice_angstrom": [[11.868, -0.157, 0.293], [-0.157, 12.415, -0.495], [0.293, -0.495, 11.892]], "sites_fractional": [["O", 0.2797, 0.3227, 0.1478], ["O", 0.2575, 0.2605, 0.9312], ["O", 0.5761, 0.4978, 0.9379], ["O", 0.0113, 0.7731, 0.2362], ["Si", 0.0553, 0.4787, 0.3753], ["O", 0.5163, 0.3224, 0.3595], ["O", 0.4285, 0.8434, 0.7347], ["Si", 0.907, 0.0697, 0.3298], ["Si", 0.0863, 0.533, 0.9866], ["Si", 0.5918, 0.8428, 0.4491], ["O", 0.0137, 0.9449, 0.8697], ["Si", 0.7119, 0.8585, 0.8176], ["Si", 0.2632, 0.9354, 0.2457], ["O", 0.3933, 0.687, 0.8697], ["Si", 0.7387, 0.0798, 0.9349], ["O", 0.8134, 0.564, 0.2213], ["Si", 0.9201, 0.196, 0.7986], ["Si", 0.5049, 0.5775, 0.243], ["Si", 0.3097, 0.1426, 0.8956], ["Si", 0.6274, 0.7929, 0.2006], ["O", 0.7789, 0.4578, 0.8353], ["O", 0.2077, 0.0548, 0.9179], ["O", 0.8954, 0.359, 0.1531], ["O", 0.621, 0.9676, 0.4904], ["Si", 0.982, 0.5864, 0.593], ["Si", 0.9121, 0.4484, 0.8023], ["O", 0.4945, 0.1793, 0.1824], ["O", 0.762, 0.7832, 0.2077], ["O", 0.3818, 0.7533, 0.1168], ["O", 0.2373, 0.2404, 0.3538], ["O", 0.1962, 0.7684, 0.8089], ["Si", 0.9512, 0.2942, 0.2472], ["O", 0.9133, 0.1279, 0.6766], ["O", 0.1992, 0.6539, 0.1934], ["O", 0.9615, 0.863, 0.0597], ["O", 0.163, 0.9088, 0.1576], ["Si", 0.2623, 0.6609, 0.8452], ["Si", 0.4653, 0.7988, 0.8499], ["O", 0.6771, 0.4316, 0.4829], ["O", 0.3471, 0.9701, 0.5966], ["O", 0.6242, 0.138, 0.3543], ["O", 0.8197, 0.834, 0.8932], ["O", 0.0628, 0.5111, 0.5069], ["O", 0.4276, 0.8843, 0.9552], ["O", 0.2492, 0.1391, 0.5458], ["Si", 0.0286, 0.8861, 0.1747], ["O", 0.7033, 0.3817, 0.2616], ["O", 0.7872, 0.0076, 0.3473], ["O", 0.0257, 0.5853, 0.3144], ["O", 0.7579, 0.6326, 0.9721], ["O", 0.5654, 0.5341, 0.3488], ["O", 0.3771, 0.9604, 0.1689], ["Zn", 0.8323, 0.6766, 0.099], ["Si", 0.9078, 0.9176, 0.9548], ["O", 0.5244, 0.3075, 0.0136], ["O", 0.9115, 0.2919, 0.5542], ["Zn", 0.7557, 0.6671, 0.3326], ["O", 0.1515, 0.0246, 0.7078], ["O", 0.2826, 0.825, 0.3078], ["O", 0.9372, 0.5101, 0.6898], ["O", 0.9841, 0.9908, 0.2486], ["Si", 0.513, 0.1946, 0.3169], ["Si", 0.065, 0.6544, 0.2118], ["O", 0.7378, 0.438, 0.0508], ["Si", 0.2583, 0.3626, 0.0227], ["O", 0.885, 0.185, 0.2782], ["O", 0.0788, 0.2608, 0.2103], ["O", 0.0169, 0.603, 0.0913], ["O", 0.0612, 0.688, 0.6397], ["O", 0.8027, 0.1755, 0.8702], ["O", 0.7523, 0.1401, 0.5289], ["O", 0.417, 0.1264, 0.9719], ["O", 0.1716, 0.431, 0.3188], ["O", 0.6927, 0.7556, 0.4548], ["Si", 0.7877, 0.439, 0.1729], ["Si", 0.6149, 0.4153, 0.3672], ["Si", 0.2712, 0.0684, 0.6526], ["Si", 0.4415, 0.8681, 0.0861], ["O", 0.336, 0.1328, 0.758], ["O", 0.1398, 0.4258, 0.0288], ["Si", 0.1962, 0.3118, 0.2579], ["Si", 0.0997, 0.0417, 0.8377], ["O", 0.3881, 0.6329, 0.2892], ["Si", 0.5172, 0.1846, 0.0472], ["O", 0.587, 0.6656, 0.187], ["Si", 0.7128, 0.5124, 0.948], ["O", 0.9551, 0.3862, 0.3558], ["O", 0.4143, 0.1353, 0.3882], ["O", 0.1917, 0.6062, 0.9444], ["Si", 0.4911, 0.4326, 0.0193], ["Zn", 0.7843, 0.7336, 0.5871], ["O", 0.6849, 0.9861, 0.85], ["Si", 0.314, 0.716, 0.2291], ["O", 0.2692, 0.7704, 0.5923], ["O", 0.028, 0.1515, 0.8568], ["O", 0.2455, 0.5978, 0.7189], ["O", 0.8368, 0.024, 0.0021], ["O", 0.5999, 0.7848, 0.8495], ["O", 0.9927, 0.5066, 0.8964], ["O", 0.5762, 0.8613, 0.1055], ["Si", 0.1878, 0.7085, 0.6798], ["O", 0.7426, 0.8412, 0.6867], ["O", 0.6375, 0.1289, 0.0167], ["O", 0.4905, 0.4783, 0.1506], ["Si", 0.6905, 0.0635, 0.4324], ["Si", 0.2802, 0.1361, 0.4109], ["Si", 0.886, 0.1655, 0.5544], ["O", 0.5652, 0.8425, 0.317], ["O", 0.2292, 0.0293, 0.341], ["O", 0.9419, 0.3228, 0.7882], ["Zn", 0.8069, 0.3752, 0.5096], ["O", 0.8769, 0.6261, 0.5283], ["O", 0.3613, 0.4419, 0.9847], ["O", 0.4792, 0.8073, 0.5193], ["O", 0.9591, 0.0965, 0.4532], ["Si", 0.3814, 0.8475, 0.6106]]}, "run_times": ["r²SCAN and HSE06 on the channel's crystal in our DFT code (8 atoms): 8 s on 16 vCPUs (Intel Xeon).", "melt, quench and vibrations of the glass with PET-MAD, 6 runs (116 atoms): 1,247 to 2,965 s each on 4 vCPUs (AMD EPYC, Intel Xeon).", "r²SCAN relaxation of the glass in our DFT code, 6 runs (116 atoms): 167 to 259 s each on 16 vCPUs (AMD EPYC, Intel Xeon).", "levels of the glass in our DFT code, once with HSE06 and twice with dielectric-dependent PBE0, 6 runs (116 atoms): 216 to 389 s each on 16 vCPUs (AMD EPYC, Intel Xeon).", "melt and quench of the insulator on the channel with PET-MAD, 10 runs (290 atoms): 1,285 to 1,750 s each on 16 vCPUs (AMD EPYC).", "r²SCAN relaxation of the stack in our DFT code, 10 runs (386 atoms): 127 to 321 s each on 16 vCPUs (AMD EPYC, Intel Xeon)."]}